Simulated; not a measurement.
{"formula": "KMoH2Cl8", "space_group": "P-1", "property": "refractive index and optical absorption", "method": {"name": "r²SCAN+U+rVV10 by independent particles, moved to HSE06's gap, without excitons, local fields, phonons or spin–orbit coupling", "program": "dft", "known_error": "We have no test on magnets, and in our tests on 54 other crystals with direct gaps over 1.2 eV, it missed the refractive index measured below the gap by 3% on average."}, "notes": ["In a magnet one shift for all transitions is crude, and those within an ion's own shell, which colour many such crystals, are missing. Local fields would lower the index and the absorption most for light polarised perpendicular to its layers. In our tests on four layered semiconductors, that index less the one within the layers was 0.2 to 0.6 too high, so a large birefringence may be half the real one, and a small one many times too small or of the wrong sign.", "The onsets share the error of HSE06's gap. In our one test on a magnet of a 4d or 5d metal HSE06's gap was about 2 eV wider than the measured one, and in 44 magnetic insulators of 3d metals it missed by 0.7 eV on average.", "Coordinates of k are in the reciprocal axes of the conventional cell.", "The remaining notes are on the crystal's structure and ground state.", "r²SCAN+U+rVV10 can choose the wrong magnetic order, or give one to a crystal that really has none."], "caution": "Some of these results are doubtful; see the notes after them.", "structure": {"cell": {"a": 6.147, "b": 6.844, "c": 7.71, "alpha": 72.32, "beta": 83.74, "gamma": 88.23}, "sites": [["K", "1a", 0, 0, 0], ["Mo", "1g", 0, 0.5, 0.5], ["H", "2i", 0.3415, 0.2827, 0.1894], ["Cl", "2i", 0.195, 0.5702, 0.2011], ["Cl", "2i", 0.1632, 0.1733, 0.5856], ["Cl", "2i", 0.2829, 0.6341, 0.5966], ["Cl", "2i", 0.4116, 0.1129, 0.1581]], "relaxed_in": "r²SCAN+U+rVV10 (U = 2.7 eV on Mo)", "starting_structure": "a calculated one from the Alexandria database"}, "values": {"refractive_index_at_long_wavelengths": 1.96, "electronic_permittivity": 3.83, "refractive_index_at_589_nm": 2.33, "refractive_index_at_589_nm_by_polarisation": {"nearly perpendicular to the ab plane": 2.0, "at 36° from b": 2.39, "at 36° from a": 2.57}, "birefringence_at_long_wavelengths": 0.219, "birefringence_at_589_nm": 0.573, "abbe_number": null, "onset_of_direct_absorption_at_1_per_μm_eV": 2.08, "onset_above_band_gap_eV": 0.52, "onset_of_direct_absorption_at_10_per_μm_eV": 2.32, "direct_absorption_at_589_nm_per_μm": 1.4, "efficiency_of_an_ideal_solar_cell_0.5_μm_thick_by_direct_absorption_percent": 19.1}, "ground_state": {"method": "r²SCAN+U+rVV10", "program": "dft", "energy_above_hull_meV_per_atom": 31, "magnetic_order": "ferromagnetic", "kind_of_order_is_decided_in_this_method": false}, "notes_on_the_results": {"notes": ["Every transition is moved up by 0.49 eV, which makes the least direct gap 1.59 eV, as in HSE06. The band gap in HSE06 is 1.56 eV, and without phonons nothing is absorbed between the two.", "The transition across r²SCAN+U+rVV10's least direct gap, at the zone-boundary point k = (0, 0, 0.5), is forbidden or nearly so: its Kane energy 2|p|²/m is under 0.01 eV. No transition at that point up to 3.0 eV higher has a mean Kane energy of 1 eV.", "Direct absorption that is under 1 per μm, but can still matter in a thick piece, begins at the least direct gap of 1.59 eV.", "Some polarisation reaches 1 per μm at 1.67 eV, but from 1.81 to 2.05 eV none does, and only at 2.34 eV do they all. The first polarisation lies at 15° from a and the last perpendicular to the ab plane, 74° apart. In between, the strongest absorption falls back to 0.29 per μm, at 2.01 eV.", "Up to 9 eV, the mean ε₂, smoothed by 0.1 eV, has 5 peaks, of which the lowest in energy and the most prominent are 2.9 at 3.0 eV, 2.7 at 5.7 eV, 3.4 at 7.3 eV and 1.7 at 8.7 eV.", "Light of 589 nm lies above the direct gap, so the index there is the real part of a complex one, which we haven't tested and which can change fast with the wavelength. The mean index rises by 0.0369 from 656 to 486 nm, for an Abbe number of 36.1, which doesn't count, since the crystal absorbs at or near those wavelengths.", "Sunlight (AM1.5G) offers 27.0 mA/cm² above the band gap of 1.56 eV, of which a film 500 nm thick on a mirror, with no reflection at its front, absorbs 16.7. With only the radiative loss of a perfect absorber with that gap, a film's efficiency would be 19.1%.", "A weaker band lies below the main absorption, and the onset at 1 per μm may be either's.", "The remaining notes are on the crystal's structure and ground state.", "Started from a learned potential's guess instead, DFT relaxes the crystal into another form, with space group P-1 and 23.51 Å³ per atom, which is 15 meV per atom lower, and which the energy above the hull doesn't count.", "The magnetic order is undecided, since the lowest states are too close to rank with confidence.", "The gap depends on the order: in r²SCAN+U+rVV10 and on the same k-points, another state, with opposed spins and no net moment, has a gap that is 0.07 eV wider.", "The gap in r²SCAN+U+rVV10 may be too narrow, but a U on Mo or W can also open a gap in a crystal that is really a metal."]}, "run_times": {"this_property": ["HSE06 single point with band energies, 2 runs (12 atoms, 24 k-points, bands at 8 k-points, spin-polarised): 17 to 51 s each on 16 vCPUs.", "PBEsol+U single point, 2 runs (12 atoms, 12 k-points, spin-polarised): 7 to 9 s each on 4 vCPUs (Intel Xeon).", "PBEsol+U search for the lowest filling of the orbitals (12 atoms, 12 k-points, spin-polarised, light settings): 60 s on 4 vCPUs (Intel Xeon).", "r²SCAN+U+rVV10 single point with independent-particle optics (12 atoms, 144 k-points, 72-point k-mesh for the optics, 102 bands, k·p interpolation between the k-points, spin-polarised): 30 s on 16 vCPUs (AMD EPYC).", "r²SCAN+U+rVV10 single point with independent-particle optics (12 atoms, 144 k-points, 1 k-point for the optics, 24 empty bands, spin-polarised): 69 s on 16 vCPUs (Intel Xeon).", "Together these used 50 vCPU-minutes."]}}